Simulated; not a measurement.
{"formula": "LaAuSn", "space_group": "P6_3mc", "property": "phonon spectrum", "method": {"name": "harmonic phonons by finite displacements in r²SCAN", "program": "The DFT code for the forces and phonopy 4.13 for the interpolation, with our own scripts for the force constants and sums", "known_error": "In our tests on crystals that r²SCAN makes metals without moments, the entropy at 298 K was typically 2% from the measured one and at worst 13% too low (13 crystals), the highest optical frequency at Γ, without any longitudinal shift, typically 4% and at worst 14% (14), and the zone's boundary wasn't tested."}, "notes": ["The force constants are from frozen waves at 8 distinct wavevectors, on a superlattice that is at least 16 Å across.", "The electrons are smeared by 0.15 eV, which weakens any anomaly that comes from the Fermi surface.", "The sums over the modes are given whether or not the crystal survives to each temperature, and leave out anharmonicity, thermal expansion and the electrons' part.", "The k-points can move a metal's low modes far: in our tests a denser mesh raised one by half in one metal, and made a large imaginary one real in another.", "An instability that the Fermi surface causes between the calculated wavevectors could be missed, as could a weak one to a uniform strain.", "The Debye temperature is that of a Debye spectrum with the same mean frequency, and can lie far from the usual one, which rests on the sound waves.", "The dispersion's lines are in the reciprocal axes of the conventional cell, and run from Γ up to the wave that doubles the primitive cell. A point with * is interpolated, which is least sure for the lowest branches, and can make a real mode imaginary.", "The values leave out spin–orbit coupling."], "caution": "Some of these results are doubtful; see the notes after them.", "structure": {"cell": {"a": 4.759, "c": 8.074}, "sites": [["La", "2a", 0, 0, 0], ["Au", "2b", "1/3", "2/3", 0.2037], ["Sn", "2b", "1/3", "2/3", 0.7754]], "relaxed_in": "r²SCAN", "starting_structure": "a calculated one from the Materials Project"}, "values": {"has_imaginary_modes": false, "highest_frequency_cm-1": 168, "optical_frequencies_at_gamma_cm-1": [50, 54, 61, 61, 94, 94, 102, 102, 106, 110, 144, 150, 150, 153, 153], "frequencies_at_zone_boundary_cm-1": {"M": [24, 27, 50, 59, 67, 70, 72, 84, 91, 94, 102, 103, 129, 129, 148, 153, 164, 164], "L": [24, 24, 54, 54, 69, 69, 86, 86, 93, 93, 96, 96, 127, 127, 156, 156, 159, 159], "A": [41, 41, 42, 42, 42, 42, 84, 84, 98, 98, 98, 98, 132, 132, 152, 152, 152, 152]}, "dispersion_cm-1": {"(ζ, 0, 0)": {"ζ = 0": [0, 0, 0, 50, 54, 61, 61, 94, 94, 101, 101, 106, 110, 144, 150, 150, 153, 153], "ζ = 1/8*": [20, 21, 37, 46, 54, 62, 63, 88, 92, 98, 103, 112, 114, 136, 150, 151, 155, 156], "ζ = 1/4*": [32, 34, 35, 57, 62, 64, 69, 84, 88, 92, 103, 115, 121, 124, 151, 151, 159, 160], "ζ = 3/8*": [23, 32, 46, 61, 64, 67, 74, 85, 88, 95, 102, 107, 125, 127, 149, 152, 163, 163], "ζ = 1/2": [24, 27, 50, 59, 67, 70, 72, 84, 91, 94, 102, 103, 129, 129, 148, 153, 164, 164]}, "(ζ, ζ, 0)": {"ζ = 0": [0, 0, 0, 50, 54, 61, 61, 94, 94, 101, 101, 106, 110, 144, 150, 150, 153, 153], "ζ = 1/6": [28, 34, 44, 56, 66, 67, 69, 81, 92, 95, 98, 119, 119, 123, 146, 157, 160, 160], "ζ = 1/4*": [21, 31, 56, 58, 69, 70, 77, 84, 87, 90, 106, 109, 123, 127, 148, 156, 162, 166], "ζ = 1/3": [26, 26, 55, 65, 70, 70, 78, 78, 89, 101, 101, 102, 126, 126, 155, 155, 158, 168], "ζ = 1/2": [24, 27, 50, 59, 67, 70, 72, 84, 91, 94, 102, 103, 129, 129, 148, 153, 164, 164]}, "(0, 0, ζ)": {"ζ = 0": [0, 0, 0, 50, 54, 61, 61, 94, 94, 101, 101, 106, 110, 144, 150, 150, 153, 153], "ζ = 1/8*": [11, 11, 15, 50, 56, 60, 60, 95, 95, 101, 101, 105, 112, 143, 150, 150, 153, 153], "ζ = 1/4*": [22, 22, 26, 48, 56, 56, 64, 96, 96, 101, 101, 101, 117, 141, 150, 150, 153, 153], "ζ = 3/8*": [33, 33, 35, 45, 50, 50, 74, 94, 97, 97, 100, 100, 124, 137, 151, 151, 152, 152], "ζ = 1/2": [41, 41, 42, 42, 42, 42, 84, 84, 98, 98, 98, 98, 132, 132, 152, 152, 152, 152]}}, "density_of_states": {"bin_width_cm-1": 10, "percent_of_modes": [0, 0, 9, 3, 2, 9, 11, 4, 8, 11, 8, 3, 10, 1, 2, 14, 6]}, "mean_frequency_cm-1": 96, "mean_frequency_by_element_cm-1": {"La": 100, "Au": 66, "Sn": 120}, "debye_temperature_of_the_mean_frequency_K": 183, "widest_gap_cm-1": 0, "zero_point_energy_meV_per_atom": 17.8, "vibrational_free_energy_meV_per_atom": {"50 K": 16, "100 K": 7, "200 K": -25, "298 K": -69, "600 K": -248, "1000 K": -546}, "vibrational_entropy_J_per_K_mol_atoms": {"50 K": 10.0, "100 K": 22.4, "200 K": 38.1, "298 K": 47.7, "600 K": 64.9, "1000 K": 77.6}, "isochoric_heat_capacity_J_per_K_mol_atoms": {"50 K": 14.1, "100 K": 21.0, "200 K": 23.8, "298 K": 24.4, "600 K": 24.8, "1000 K": 24.9}, "isochoric_specific_heat_at_298_K_J_per_g_K": 0.161, "mean_on_site_force_constant_N_per_m": {"La": 90, "Au": 66, "Sn": 113}, "rms_displacement_along_one_axis_at_298_K_Å": {"La": 0.098, "Au": 0.141, "Sn": 0.096}, "rms_displacement_along_one_axis_at_0_K_Å": {"La": 0.038, "Au": 0.042, "Sn": 0.038}, "rms_displacement_by_axis_at_298_K_Å": {"La": {"c": 0.089, "perpendicular to c": 0.103}, "Au": {"c": 0.205, "perpendicular to c": 0.095}, "Sn": {"c": 0.115, "perpendicular to c": 0.086}}}, "ground_state": {"method": "r²SCAN", "program": "dft", "energy_above_hull_meV_per_atom": 0, "magnetic_order": "none"}, "notes_on_the_results": {"notes": ["The zone's boundary is listed only where a wave doubles the cell. The softest mode there has 75% of its kinetic energy on Au and 16% on La, and moves the atoms mostly along c. Au moves furthest.", "The spectrum has no gap wider than 6 cm⁻¹.", "It's calculated as a metal, without LO–TO splitting, so if the real crystal has a gap, the top of each band of modes may be too low.", "The remaining notes are on the crystal's structure and ground state.", "The ground state's bands, in r²SCAN, touch or overlap only slightly, and that functional can close a real gap.", "Spin–orbit coupling takes the ground state's density of states at the Fermi level from 0.11 to 0.08 per eV per atom."]}, "run_times": {"this_property": ["r²SCAN single point (6 atoms, 648 k-points): 22 s on 4 vCPUs (AMD EPYC).", "r²SCAN single point, 37 runs: from 15 s (6 atoms, 648 k-points) to 4.2 min (36 atoms, 108 k-points) on 16 vCPUs, summing to 55 min.", "phonopy, phonon spectrum and thermal properties from given force constants (6 atoms): 2 s on 4 vCPUs (AMD EPYC).", "phonopy, phonon density of states from given force constants (6 atoms): 2 s on 4 vCPUs (AMD EPYC).", "phonopy, phonon dispersion from given force constants (6 atoms): 2 s on 4 vCPUs (AMD EPYC).", "Together these used 15 vCPU-hours."]}}